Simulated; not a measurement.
{"formula": "Ca4SbS2", "space_group": "Cmcm", "property": "Bader charges", "method": {"name": "r²SCAN+rVV10, with Bader's analysis of the density", "program": "our DFT code", "known_error": "In our tests on over 100 crystals, our DFT code's and VASP's mean charges of an element differed by 0.01 e in the median, and by about 0.3 e at most, in perchlorates, where our DFT code's match a calculation with all the electrons."}, "notes": ["Sites are numbered by element in the order of the structure's list, and are given only where an element's atoms differ by 0.05 e or more.", "A Bader charge is not an oxidation state: in a salt it's usually smaller, and in an alloy it also counts how the atoms share the space.", "Our own script averages the atoms' charges, and gives any maximum of the density on a bond between two like atoms of a non-metal or metalloid to those atoms.", "The values leave out spin–orbit coupling.", "The remaining notes are on the crystal's structure and ground state.", "r²SCAN+rVV10 can choose the wrong magnetic order, or give one to a crystal that really has none."], "caution": "The crystal's structure or ground state is in some doubt; see the notes after the results.", "values": {"mean_charges_e": {"Ca": 1.4, "Sb": -2.08, "S": -1.58}, "charges_of_unlike_sites_e": {"Ca1": 1.51, "Ca2": 1.35, "Ca3": 1.36}, "mean_basin_volumes_Å3": {"Ca": 15.4, "Sb": 53.8, "S": 34.3}, "electrons_outside_the_atoms_per_formula_unit": 0.34}, "structure": {"cell": {"a": 4.205, "b": 13.27, "c": 13.583}, "sites": [["Ca", "4a", 0, 0, 0], ["Ca", "4c", 0, 0.4371, 0.25], ["Ca", "8f", 0, 0.2676, 0.6213], ["Sb", "4c", 0, 0.11, 0.25], ["S", "8f", 0, 0.3669, 0.0559]], "relaxed_in": "r²SCAN+rVV10", "starting_structure": "a calculated one from the Alexandria database"}, "ground_state": {"method": "r²SCAN+rVV10", "program": "our DFT code", "energy_above_hull_meV_per_atom": 75, "magnetic_order": "antiferromagnetic"}, "notes_on_the_results": {"notes": ["The density has maxima away from the nuclei, whose 0.34 electrons per formula unit belong to no atom.", "The basins leave out 3% of the cell, where the density is under 0.001 electrons per bohr³ or belongs to no atom.", "The remaining notes are on the crystal's structure and ground state.", "In r²SCAN+rVV10, a gap as narrow as this crystal's is often half the real one, or less."]}, "run_times": {"this_property": ["Our DFT code, r²SCAN+rVV10 single point with Bader charges (28 atoms, 120 k-points, spin-polarised): 2.2 min on 16 vCPUs (AMD EPYC)."]}}